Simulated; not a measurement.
{"material": "amorphous Ga₄₅In₄₅Zn₁₀ oxide", "nominal_atomic_percent": {"Ga": 18.37, "In": 18.37, "O": 59.18, "Zn": 4.08}, "how_its_cells_were_made": "The learned potential PET-MAD-S 1.6 cooled 6 melts of about 98 atoms (starting temperature 3200 to 3600 K) at 70 to 80 K/ps, with its pressure corrected to DFT's, to 45% of their starting temperature, and then to 300 K in a few ps. VASP, in r²SCAN+rVV10 without spin, then relaxed each glass's atoms and volume at 0 K. Springs kept the hot anions from pairing. So fast a quench leaves more disorder than a real glass has, and the composition may really crystallise or unmix.", "cells": 6, "density": {"method": "The volume that VASP's r²SCAN+rVV10 gave after the learned potential's quench.", "known_error": "It was 4% from the measured density (root mean square) in 45 oxide glasses and dense films.", "g_per_cm3": 6.2}, "thermal_conductivity": {"method": "Calculated by the harmonic theory of Allen and Feldman, in r²SCAN+rVV10 without spin, by our plane-wave PAW DFT code. That relaxed each cell's atoms again at its volume, to 0.003 eV/Å, and found its force constants by perturbation theory, at 500 eV and Γ. They were interpolated to 4×4×4 wavevectors, with the long-ranged forces of the Born charges. A mode's diffusivity sums its couplings to the others by the heat flux, and we gave that sum's delta function a Gaussian's standard deviation of 1 to 1.1 meV, which is four spacings of the lower half of the modes. The modes have Bose–Einstein statistics, and the structure is frozen at every temperature. Anharmonicity, the long free paths of sound waves, any electrons' heat and a film's interfaces are left out.", "known_error": "It usually reads low, and it failed its check on films. For about 55 bulk oxide glasses at room temperature, it gave a median 0.8 of the measured value, and 0.65 to 1.1 for eight in ten. About a quarter of those were measured as diffusivities, which we multiplied by our own heat capacities. For 19 oxide and nitride films the median was 0.8 too, but that range was 0.5 to 1.6, and it predicted the changes between one laboratory's films no better than assuming none. In–Zn and In–Ga–Zn oxides read 0.45 to 0.75, and no oxide of Hf or Zr could be checked. Other temperatures are nearly unchecked, and the cold values can be much lower still, as Si₃N₄'s was at 100 K.", "numerical_tests": "In tests on three to fourteen oxide cells each, other k-points, a higher cutoff or HSE06 moved the value at 300 K by under 2%. Twice the atoms moved Al₂O₃'s by 2%, and SiO₂'s by −1 ± 8%. VASP's force constants, with our own sum, agreed within 3% in two cells.", "cautions": ["Some of these results are doubtful; see the notes after them."], "at_300_k_w_per_m_k": 0.828, "its_standard_error_over_the_cells": 0.01, "by_cell_at_300_k_w_per_m_k": {"1": 0.811, "2": 0.824, "3": 0.87, "4": 0.83, "5": 0.796, "6": 0.836}, "thermal_diffusivity_at_300_k_mm2_per_s": 0.319, "by_temperature_w_per_m_k": {"100 K": 0.465, "150 K": 0.613, "200 K": 0.713, "250 K": 0.781, "300 K": 0.828, "400 K": 0.885, "500 K": 0.916, "600 K": 0.934}, "notes_on_the_results": {"cautions": ["In cell 6, the Bragg reflections are near or over our limit for a glass, so there may be some crystalline order."]}}, "minimum_thermal_conductivity": {"method": "Cahill and Pohl's formula, for comparison, with the speeds of sound from Voigt's averages of VASP's r²SCAN+rVV10 elastic constants. For those a learned potential proposed how the ions follow a strain.", "known_error": "For about 75 oxides and nitrides, the value at 300 K was a median 1.0 times the measured one, and 0.7 to 1.6 for eight in ten. Such cells' Young's moduli average about a fifth under the measured ones, so the speeds are probably a tenth low.", "longitudinal_and_transverse_speeds_km_per_s": [5.24, 2.67], "at_300_k_w_per_m_k": 0.98, "at_high_temperature_w_per_m_k": 1.1}, "thermodynamics": {"method": "Our harmonic sums over the same r²SCAN+rVV10 modes of our DFT code, at constant volume.", "known_error": "They weren't checked against measurements. They leave out anharmonicity, expansion, the glass transition and the configurational entropy.", "heat_capacity_j_per_g_k": {"100 K": 0.184, "150 K": 0.269, "200 K": 0.335, "250 K": 0.383, "300 K": 0.418, "400 K": 0.463, "500 K": 0.488, "600 K": 0.503}, "vibrational_entropy_at_300_k_j_per_k_and_mole_of_atoms": 21.0, "zero_point_energy_mev_per_atom": 64.8}, "vibrations": {"method": "Our sums over the same harmonic r²SCAN+rVV10 modes and Allen–Feldman diffusivities of our DFT code, with the cells pooled. A participation ratio is 1 where all atoms share a mode's energy equally.", "known_error": "They weren't checked against measurements. In four cells of various glasses, VASP's wavenumbers agreed within about 5 cm⁻¹ (root mean square). So small a cell describes the lowest band poorly, and overstates a localised mode's participation ratio.", "columns": ["per cent of the modes", "their mean diffusivity in mm²/s", "per cent of the conductivity at 300 K", "their mean participation ratio at Γ", "per cent of the infrared intensity at Γ, by the Born charges of every cell"], "by_wavenumber_per_cm": {"0 to 50": [1.7, 0.875, 6.0, 0.18, 0.3], "50 to 100": [8.4, 0.489, 16.5, 0.28, 1.4], "100 to 150": [11.5, 0.422, 19.1, 0.33, 2.3], "150 to 200": [9.9, 0.381, 14.5, 0.39, 4.4], "200 to 250": [9.0, 0.32, 10.6, 0.4, 5.9], "250 to 300": [8.0, 0.242, 6.9, 0.39, 7.2], "300 to 350": [6.6, 0.214, 4.7, 0.32, 8.7], "350 to 400": [5.7, 0.225, 4.0, 0.28, 10.0], "400 to 450": [5.8, 0.252, 4.2, 0.25, 15.2], "450 to 500": [5.9, 0.241, 3.8, 0.25, 13.5], "500 to 550": [6.0, 0.225, 3.3, 0.25, 10.0], "550 to 600": [5.8, 0.201, 2.6, 0.23, 6.6], "600 to 650": [5.1, 0.173, 1.8, 0.18, 5.5], "650 to 700": [4.7, 0.142, 1.2, 0.15, 4.7], "700 to 750": [3.7, 0.099, 0.6, 0.1, 2.8], "750 to 800": [1.8, 0.042, 0.1, 0.04, 1.1], "800 to 850": [0.3, 0.01, 0.0, 0.02, 0.3]}}, "dielectric_response": {"method": "Perturbation theory in r²SCAN+rVV10 by our DFT code, on a shifted 2×2×2 mesh, with the ions' part from the harmonic modes at Γ. One soft mode can dominate that part in a cell, so these are medians over every cell.", "known_error": "These weren't themselves checked against measurements. In 356 oxide cells both constants were a median 2% above those of a method in VASP, whose static constant erred by about 25% against measured oxides. That one was 1.6 to 1.8 times too high for five of nine films with much La or Zr, and only 0.4 to 0.6 of the four highest measured constants, those of Nb₂O₅, SrTa₂O₆, LaLuO₃ and a bismuth borate.", "electronic_dielectric_constant": 4.14, "static_dielectric_constant": 15.5, "mean_born_charges_e": {"Ga": 2.98, "In": 3.26, "O": -2.08, "Zn": 2.15}}, "run_times": ["r²SCAN+rVV10 relaxation, perturbation theory with a field and Allen–Feldman sums in our DFT code, 6 runs (98 atoms): 626 to 659 s each on 16 vCPUs (AMD EPYC)."]}